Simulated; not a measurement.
{"formula": "BaSrAuBi", "space_group": "F-43m", "property": "Raman spectrum", "method": {"name": "harmonic modes at Γ, from force constants by displacements in r²SCAN+rVV10, and Born charges and Raman tensors by perturbation theory in r²SCAN, with Placzek's formula for a powder's areas at 532 nm and 300 K, off resonance", "program": "The DFT code, with our own scripts for the modes, their symmetries and their areas", "known_error": "In our tests on 40 insulators, half of 110 measured Raman lines were met within 1.4%, and nine in ten within 7%; the line of largest area was the one that is measured strongest in 8 of 10 crystals (whose spectra we took from memory), and no efficiency was set against a measured one."}, "notes": ["Strongest means of largest area. Widths aren't calculated, and a narrow line may stand taller.", "Only a few kinds of bond are examined in naming a mode's motion, so it may also stretch others.", "The vibrations are calculated without spin–orbit coupling, which can shift them with such heavy atoms.", "Stability away from Γ wasn't calculated.", "The remaining notes are on the crystal's structure and ground state.", "Without spin–orbit coupling, the gap in r²SCAN+rVV10 of a compound of Pb, Bi or Po can be far wider than the real one, as it is in PbTe and Bi₂Te₃.", "With spin–orbit coupling a gap in r²SCAN+rVV10 is usually too narrow, so it needn't be nearer the real one than the gap without."], "caution": "Some of these results are doubtful; see the notes after them.", "structure": {"cell": {"a": 8.105}, "sites": [["Ba", "4a", 0, 0, 0], ["Sr", "4b", 0.5, 0.5, 0.5], ["Au", "4c", 0.25, 0.25, 0.25], ["Bi", "4d", 0.75, 0.75, 0.75]], "relaxed_in": "r²SCAN+rVV10", "starting_structure": "a calculated one from the Alexandria database"}, "values": {"lines_allowed_by_symmetry": 3, "strongest_line_cm-1": 93, "strongest_line_percent_of_area": 53, "strongest_line_efficiency_1e-9_per_cm_per_sr": 3400, "total_efficiency_1e-9_per_cm_per_sr": 6400, "lines": [{"frequency_cm-1": 39, "symmetry": "T2", "area_percent_of_strongest": null, "kinetic_energy_and_motion": "Au 69%, Bi 17%"}, {"frequency_cm-1": 93, "symmetry": "T2", "area_percent_of_strongest": 100, "kinetic_energy_and_motion": "Bi 50%, Ba 32%, Sr 18%; stretches Ba–Bi and Sr–Bi"}, {"frequency_cm-1": 103, "symmetry": "T2", "area_percent_of_strongest": 88, "kinetic_energy_and_motion": "Sr 61%, Ba 38%; stretches Sr–Bi"}], "optical_modes_by_where_symmetry_allows_them": {"Raman and infrared": "3T2"}, "mean_electronic_permittivity": 18.98}, "ground_state": {"method": "r²SCAN+rVV10", "program": "dft", "energy_above_hull_meV_per_atom": 44, "magnetic_order": "none"}, "notes_on_the_results": {"notes": ["Its lines under 50 cm⁻¹ aren't counted among the strongest, in the shares or in the efficiencies. They lie close to the laser's own line, and their areas go nearly as the inverse square of an unsure frequency. As calculated, and in percent of the strongest line above 50 cm⁻¹, the area is 19 at 39 cm⁻¹.", "The line at 103 cm⁻¹ is 88% as strong as the strongest, so a small error could make them change places.", "With a least direct gap of only 1.06 eV in r²SCAN+rVV10, the Raman strengths are rough, and in our test a gap of 1.2 eV gave ZnO the wrong strongest line. They grow fast as a gap narrows, so any error in the gap shows in them, and a laser of 2.33 eV that is near the real gap, or above it, gives other strengths, by resonance.", "Polar modes are given at their transverse frequencies, with only the Raman area that is scattered within about 15 cm⁻¹ of those. Their longitudinal and oblique waves scatter at other frequencies, up to 115 cm⁻¹, and are left out of the lines, the total and the shares."]}, "run_times": {"this_property": ["r²SCAN+rVV10 finite-difference Γ-point phonons with their ground state (4 atoms, 6×6×6 k-mesh): 11 s on 16 vCPUs (AMD EPYC).", "r²SCAN DFPT permittivity and Born charges with their ground state (4 atoms, 6×6×6 k-mesh, 10×10×10 k-mesh for the density and further k-points of its own for the field's response): 73 s on 4 vCPUs (AMD EPYC).", "r²SCAN DFPT Raman tensors and χ⁽²⁾ with their ground state (4 atoms, 4×4×4 k-mesh, 9×9×9 k-mesh for the density and further k-points of its own for the field's response): 5.1 min on 16 vCPUs (AMD EPYC).", "Together these used 89 vCPU-minutes."]}}